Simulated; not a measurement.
{"material": "amorphous SiO₂/largely crystalline HfO₂ with an oxide layer of 50% Ba and 50% Ta", "family": "dipole layers between amorphous silica and largely crystalline hafnia", "design": {"dopant": "Ta", "codopant": "Ba", "share": 50}, "added_cations_1e14_per_cm2": {"Ba": 3.63, "Ta": 3.63}, "method": "Learned potentials made this structure. NEP89 quenched the two films, and PET-MAD relaxed them, and then, with every mass set to 25 u, melted the middle of the stack at 5000 K, held it at 3200 K for 4.5 ps, cooled it to 1400 K in 9 ps and then to 100 K, and relaxed it. r²SCAN at 500 eV (PAW, Γ point, dipole correction) then relaxed it for up to 12 steps, towards 0.12 eV/Å. Atoms tagged 0 stayed where the potentials put them, and those tagged 2 moved as one body. The undoped stacks' and crystalline oxides' values were calculated beforehand in the DFT code, with the same PAW files. A threshold shift is the vacuum step of a blank, which is the same stack with a layer of HfO₂, less this stack's.", "check_against_measurements": "This method missed its check: for six elements, differences between mean shifts were 0.32 V off, where 0.25 was allowed and predicting no change gives 0.44. That supports a large change's direction, and not its size. The other quantities are unchecked. No measured shift was compared for Ba.", "limits": "There is no silicon channel, gate metal or fixed charge, and the layer was put at the interface by hand. The potentials have no explicit long-range electrostatics. PET-MAD's energies favour large dipoles more than r²SCAN's do, so it probably exaggerates differences between layers. The slab's free faces can set its gap. The melt's height is fixed by an assumed volume for each oxide, which the added thickness mostly repeats.", "note": "This is one small glass. Its step scatters from glass to glass by 0.6 to 1.2 V, depending on the layer, so only the mean of many is a prediction. A state's shares are as the DFT code divides it among the atoms, and another division would give other shares.", "zero_of_the_shifts": "The blank only adds HfO₂ to HfO₂, which should shift nothing, yet its vacuum step lies 0.26 ± 0.05 V from that of the stack with no layer, for an unknown cause. So the zero of these shifts is unsure by about that much, and those from the blank were mostly more negative than the measured ones.", "threshold_shift_of_all_cells_V": {"mean": -0.731, "standard_error": 0.082, "cells": 128, "mean_from_the_stack_with_no_layer": -0.466}, "r2SCAN": {"vacuum_step_hafnia_less_silica_eV": -2.024, "slab_gap_eV": 3.258, "highest_filled_state_shares": {"O": 0.93, "Si": 0.04, "Hf": 0.0, "Ba": 0.04, "Ta": 0.0}, "lowest_empty_state_shares": {"O": 0.36, "Si": 0.0, "Hf": 0.19, "Ba": 0.03, "Ta": 0.41}, "threshold_shift_V": 1.017, "largest_force_left_eV_per_angstrom": 0.08, "dopants": {"Ba": {"effective_coordination_number": 4.53, "oxygen_bond_angstrom": 2.667, "share_of_its_oxygens_on_Si": 0.53, "share_of_its_oxygens_on_Hf": 0.24}, "Ta": {"effective_coordination_number": 4.88, "oxygen_bond_angstrom": 1.931, "share_of_its_oxygens_on_Si": 0.12, "share_of_its_oxygens_on_Hf": 0.5}}, "Si_O_Si_bridges": 45, "oxygens_on_one_Si": 6, "O_O_bonds": 0}, "structure_from_the_learned_potentials": {"cell_angstrom": [10.5, 10.5, 30.0], "elements": "O Si O Si O O O O O O Si O Si O O O O Si O Si O O O Si O O Si O O O O Si Si Si O O Si O Si O O O O O O O Si Si Si O Si O Si Si O Si O O O O Si O Si Si O O O O O O Si O O Hf O O Hf Hf Hf Hf O Hf O O Hf O Hf Hf Hf Hf O Hf O O O Hf O O Hf Hf O O O O O O O O O O O Hf Hf O O O O O Hf O Hf Hf O Hf Hf O O O Hf O O O O O O O Hf O O O O O O O O O O O O Ba O Ta O O O Ba O Ba O Ta O O Ta O Ta Ba", "tags": "0111001110100100101001000110011000001110001100011101000001111011111110112112122221121222211112211221122221221212112122212112111222211211111212111111111111111111111111", "positions_angstrom": [[3.092, 1.121, 7.778], [0.745, 9.257, 10.674], [5.255, 5.663, 10.066], [5.956, 8.478, 10.941], [2.183, 6.984, 5.987], [3.866, 6.94, 8.027], [1.987, 2.153, 9.898], [10.129, 8.431, 9.826], [5.866, 9.771, 11.954], [9.058, 6.115, 8.696], [3.264, 7.94, 11.868], [5.565, 9.463, 7.62], [1.804, 0.98, 8.743], [1.774, 8.187, 11.352], [3.583, 2.873, 5.964], [0.832, 9.074, 6.625], [9.981, 3.67, 10.149], [8.568, 6.41, 7.186], [1.659, 10.148, 9.68], [7.041, 9.083, 8.181], [3.903, 4.361, 8.261], [1.595, 2.127, 12.606], [1.005, 6.893, 8.298], [4.42, 4.039, 6.747], [9.868, 6.897, 6.296], [6.66, 7.15, 11.599], [4.49, 10.492, 12.575], [9.535, 0.22, 5.617], [8.294, 2.97, 8.246], [9.786, 1.378, 13.543], [4.374, 8.147, 10.671], [8.001, 0.454, 6.15], [0.483, 0.132, 6.352], [3.167, 1.306, 6.173], [6.786, 10.088, 5.412], [8.024, 4.979, 6.563], [2.842, 5.093, 11.619], [7.622, 4.727, 10.375], [10.401, 4.602, 11.394], [7.524, 7.674, 7.428], [7.779, 2.079, 5.971], [0.487, 0.898, 7.799], [6.919, 8.913, 9.75], [0.72, 3.215, 14.864], [7.997, 10.326, 7.679], [5.934, 3.531, 6.953], [3.774, 6.914, 6.383], [8.363, 3.31, 9.864], [2.685, 2.186, 11.368], [3.662, 9.09, 12.978], [7.532, 3.424, 6.895], [6.151, 4.767, 12.579], [3.947, 5.738, 9.134], [5.308, 9.598, 6.023], [4.627, 8.132, 5.671], [0.841, 7.464, 6.774], [4.285, 0.281, 5.605], [4.9, 0.978, 13.736], [2.744, 2.96, 18.94], [10.286, 6.136, 10.891], [9.821, 10.239, 13.333], [4.343, 5.45, 5.919], [10.288, 6.859, 9.435], [6.432, 5.481, 11.203], [7.819, 2.124, 10.737], [3.405, 6.398, 12.462], [3.538, 3.593, 11.629], [2.677, 5.681, 10.12], [10.496, 10.043, 11.858], [1.712, 0.873, 5.54], [0.254, 2.664, 13.402], [10.046, 5.746, 15.721], [3.788, 3.022, 22.581], [6.749, 8.328, 19.407], [4.56, 7.968, 16.34], [8.988, 8.269, 24.536], [1.394, 8.14, 19.279], [10.285, 3.018, 24.164], [2.374, 8.27, 23.063], [5.037, 3.018, 24.166], [6.508, 10.018, 22.774], [6.834, 4.889, 18.716], [5.304, 9.558, 18.637], [9.037, 6.517, 22.578], [9.331, 10.03, 20.468], [8.988, 1.271, 24.536], [10.285, 6.517, 24.164], [10.286, 10.017, 24.165], [7.622, 1.268, 23.06], [1.638, 4.76, 18.918], [8.612, 2.785, 15.766], [4.014, 2.943, 20.523], [2.567, 1.22, 20.905], [9.037, 10.017, 22.578], [3.739, 8.271, 24.539], [4.181, 6.178, 17.283], [10.086, 8.475, 16.912], [3.738, 4.775, 24.54], [2.372, 4.771, 23.064], [4.223, 6.488, 20.552], [2.711, 10.427, 15.793], [0.929, 4.768, 24.586], [3.738, 1.271, 24.538], [8.988, 4.77, 24.537], [1.26, 6.52, 22.775], [7.486, 3.029, 19.012], [9.038, 3.018, 22.578], [6.182, 8.267, 24.584], [0.449, 3.346, 17.831], [6.51, 3.018, 22.775], [0.523, 0.791, 17.092], [5.036, 10.017, 24.165], [1.38, 1.349, 18.942], [7.906, 8.341, 21.024], [6.181, 1.268, 24.587], [2.617, 5.008, 17.042], [1.259, 3.018, 22.777], [1.26, 10.02, 22.776], [7.623, 4.768, 23.06], [0.617, 9.965, 19.359], [2.372, 1.269, 23.064], [9.432, 6.289, 20.495], [10.408, 4.507, 20.269], [7.622, 8.269, 23.061], [4.126, 10.151, 20.423], [5.18, 4.595, 20.164], [8.012, 1.173, 21.017], [3.788, 10.019, 22.58], [5.036, 6.517, 24.164], [6.508, 6.518, 22.773], [3.788, 6.521, 22.58], [2.658, 4.832, 20.864], [0.292, 6.449, 18.666], [0.93, 8.268, 24.588], [7.601, 7.35, 16.407], [5.143, 1.342, 20.375], [8.856, 2.97, 20.479], [5.539, 6.698, 18.853], [7.872, 4.879, 20.878], [0.93, 1.267, 24.588], [10.378, 8.063, 20.663], [6.181, 4.767, 24.586], [5.229, 8.31, 20.822], [2.964, 6.543, 18.969], [9.753, 3.798, 12.703], [1.369, 4.701, 12.103], [2.126, 8.542, 17.331], [5.546, 4.736, 17.175], [2.687, 8.306, 20.826], [7.162, 2.402, 13.022], [0.405, 9.67, 14.449], [9.94, 3.875, 16.297], [5.102, 0.553, 16.444], [8.618, 4.853, 17.51], [10.257, 1.611, 20.035], [6.594, 8.069, 14.223], [8.383, 9.672, 13.629], [3.461, 2.406, 15.354], [8.126, 6.739, 18.947], [4.034, 9.705, 17.068], [3.062, 0.049, 18.644], [8.17, 9.714, 18.892], [0.934, 9.702, 16.253], [3.648, 0.878, 11.476], [9.164, 6.782, 17.078], [7.389, 1.076, 17.371]]}, "structure_after_r2SCAN": {"cell_angstrom": [10.5, 10.5, 30.0], "elements": "O Si O Si O O O O O O Si O Si O O O O Si O Si O O O Si O O Si O O O O Si Si Si O O Si O Si O O O O O O O Si Si Si O Si O Si Si O Si O O O O Si O Si Si O O O O O O Si O O Hf O O Hf Hf Hf Hf O Hf O O Hf O Hf Hf Hf Hf O Hf O O O Hf O O Hf Hf O O O O O O O O O O O Hf Hf O O O O O Hf O Hf Hf O Hf Hf O O O Hf O O O O O O O Hf O O O O O O O O O O O O Ba O Ta O O O Ba O Ba O Ta O O Ta O Ta Ba", "tags": "0111001110100100101001000110011000001110001100011101000001111011111110112112122221121222211112211221122221221212112122212112111222211211111212111111111111111111111111", "positions_angstrom": [[3.092, 1.121, 7.778], [0.77, 9.204, 10.655], [5.243, 5.631, 10.093], [6.001, 8.508, 10.943], [2.183, 6.984, 5.987], [3.866, 6.94, 8.027], [2.033, 2.154, 9.878], [10.13, 8.388, 9.834], [5.902, 9.733, 12.027], [9.058, 6.115, 8.696], [3.298, 7.924, 11.848], [5.565, 9.463, 7.62], [1.804, 0.98, 8.743], [1.819, 8.129, 11.286], [3.583, 2.873, 5.964], [0.832, 9.074, 6.625], [9.991, 3.616, 10.157], [8.568, 6.41, 7.186], [1.649, 10.148, 9.684], [7.041, 9.083, 8.181], [3.903, 4.361, 8.261], [1.616, 2.019, 12.52], [1.005, 6.893, 8.298], [4.42, 4.039, 6.747], [9.868, 6.897, 6.296], [6.75, 7.155, 11.48], [4.512, 10.468, 12.598], [9.535, 0.22, 5.617], [8.294, 2.97, 8.246], [9.791, 1.223, 13.494], [4.428, 8.139, 10.674], [8.001, 0.454, 6.15], [0.483, 0.132, 6.352], [3.167, 1.306, 6.173], [6.786, 10.088, 5.412], [8.024, 4.979, 6.563], [2.869, 5.067, 11.608], [7.619, 4.692, 10.342], [10.44, 4.53, 11.405], [7.524, 7.674, 7.428], [7.779, 2.079, 5.971], [0.487, 0.898, 7.799], [6.93, 9.0, 9.754], [0.82, 2.925, 14.833], [7.997, 10.326, 7.679], [5.934, 3.531, 6.953], [3.774, 6.914, 6.383], [8.373, 3.276, 9.863], [2.75, 2.147, 11.337], [3.644, 9.083, 12.958], [7.532, 3.424, 6.895], [6.294, 4.903, 12.63], [3.947, 5.738, 9.134], [5.308, 9.598, 6.023], [4.627, 8.132, 5.671], [0.841, 7.464, 6.774], [4.285, 0.281, 5.605], [4.868, 0.99, 13.751], [2.979, 2.508, 18.905], [10.292, 6.066, 10.893], [9.844, 10.075, 13.345], [4.343, 5.45, 5.919], [10.299, 6.82, 9.443], [6.477, 5.496, 11.17], [7.826, 2.1, 10.748], [3.435, 6.378, 12.449], [3.573, 3.571, 11.613], [2.677, 5.664, 10.116], [10.522, 9.922, 11.876], [1.712, 0.873, 5.54], [0.291, 2.488, 13.35], [10.195, 5.348, 15.712], [4.032, 2.576, 22.554], [6.974, 7.895, 19.382], [4.774, 7.505, 16.294], [9.233, 7.822, 24.509], [1.618, 7.705, 19.227], [10.53, 2.571, 24.137], [2.618, 7.823, 23.036], [5.282, 2.571, 24.138], [6.753, 9.571, 22.746], [7.061, 4.441, 18.705], [5.493, 9.072, 18.599], [9.282, 6.07, 22.551], [9.547, 9.592, 20.439], [9.232, 0.824, 24.508], [10.529, 6.07, 24.136], [10.531, 9.57, 24.138], [7.866, 0.821, 23.033], [1.865, 4.324, 18.899], [8.762, 2.392, 15.82], [4.248, 2.494, 20.495], [2.793, 0.777, 20.881], [9.282, 9.57, 22.551], [3.984, 7.824, 24.512], [4.42, 5.728, 17.25], [10.311, 8.074, 16.901], [3.983, 4.328, 24.513], [2.617, 4.324, 23.037], [4.45, 6.054, 20.522], [2.909, 9.933, 15.721], [1.174, 4.321, 24.559], [3.983, 0.824, 24.511], [9.233, 4.323, 24.51], [1.504, 6.073, 22.748], [7.704, 2.576, 18.973], [9.283, 2.572, 22.55], [6.426, 7.82, 24.557], [0.672, 2.936, 17.809], [6.755, 2.571, 22.748], [0.805, 0.399, 17.088], [5.281, 9.57, 24.138], [1.612, 0.898, 18.97], [8.138, 7.902, 20.997], [6.425, 0.821, 24.56], [2.862, 4.545, 17.015], [1.504, 2.572, 22.75], [1.504, 9.573, 22.749], [7.868, 4.321, 23.033], [0.828, 9.527, 19.346], [2.616, 0.823, 23.037], [9.663, 5.855, 20.458], [10.633, 4.067, 20.248], [7.866, 7.822, 23.034], [4.35, 9.692, 20.387], [5.404, 4.142, 20.148], [8.234, 0.732, 20.992], [4.032, 9.572, 22.553], [5.28, 6.07, 24.137], [6.753, 6.071, 22.746], [4.033, 6.074, 22.553], [2.889, 4.384, 20.836], [0.53, 6.007, 18.645], [1.175, 7.822, 24.561], [7.796, 6.951, 16.36], [5.361, 0.887, 20.344], [9.07, 2.524, 20.445], [5.771, 6.246, 18.837], [8.101, 4.441, 20.84], [1.175, 0.821, 24.561], [10.612, 7.618, 20.633], [6.425, 4.32, 24.559], [5.466, 7.867, 20.811], [3.198, 6.097, 18.933], [9.818, 3.684, 12.715], [1.404, 4.661, 12.106], [2.333, 8.119, 17.3], [5.783, 4.287, 17.151], [2.92, 7.857, 20.786], [7.17, 2.369, 13.023], [0.454, 9.521, 14.454], [10.099, 3.477, 16.323], [5.268, 0.089, 16.403], [8.84, 4.46, 17.552], [10.476, 1.171, 20.028], [6.772, 7.599, 14.124], [8.44, 9.442, 13.676], [3.433, 2.072, 15.587], [8.355, 6.345, 18.92], [4.225, 9.23, 17.032], [3.277, -0.398, 18.621], [8.376, 9.29, 18.869], [1.134, 9.329, 16.193], [3.727, 0.85, 11.446], [9.357, 6.409, 17.056], [7.556, 0.612, 17.296]]}, "run_times": ["melt and quench of 2 cells with the learned potential PET-MAD, 64 runs (166 atoms): 1,967 to 9,373 s each on 4 vCPUs (AMD EPYC, Intel Xeon).", "r²SCAN relaxation, 128 runs (166 atoms): 128 to 1,095 s each on 16 vCPUs (AMD EPYC, Intel Xeon).", "HSE06 single point, 4 runs (166 atoms): 546 to 1,048 s each on 16 vCPUs (AMD EPYC, Intel Xeon)."]}